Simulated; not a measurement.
{"material": "amorphous SiO₂/largely crystalline HfO₂ with an oxide layer of 75% Mg and 25% Li", "family": "dipole layers between amorphous silica and largely crystalline hafnia", "design": {"dopant": "Mg", "codopant": "Li", "share": 25}, "added_cations_1e14_per_cm2": {"Li": 1.81, "Mg": 5.44}, "method": "Learned potentials made this structure. NEP89 quenched the two films, and PET-MAD relaxed them, and then, with every mass set to 25 u, melted the middle of the stack at 5000 K, held it at 3200 K for 4.5 ps, cooled it to 1400 K in 9 ps and then to 100 K, and relaxed it. r²SCAN at 500 eV (PAW, Γ point, dipole correction) then relaxed it for up to 12 steps, towards 0.12 eV/Å. Atoms tagged 0 stayed where the potentials put them, and those tagged 2 moved as one body. The undoped stacks' and crystalline oxides' values were calculated beforehand in the DFT code, with the same PAW files. A threshold shift is the vacuum step of a blank, which is the same stack with a layer of HfO₂, less this stack's.", "check_against_measurements": "This method missed its check: for six elements, differences between mean shifts were 0.32 V off, where 0.25 was allowed and predicting no change gives 0.44. That supports a large change's direction, and not its size. The other quantities are unchecked. No measured shift was compared for Li.", "limits": "There is no silicon channel, gate metal or fixed charge, and the layer was put at the interface by hand. The potentials have no explicit long-range electrostatics. PET-MAD's energies favour large dipoles more than r²SCAN's do, so it probably exaggerates differences between layers. The slab's free faces can set its gap. The melt's height is fixed by an assumed volume for each oxide, which the added thickness mostly repeats.", "note": "This is one small glass. Its step scatters from glass to glass by 0.6 to 1.2 V, depending on the layer, so only the mean of many is a prediction. A state's shares are as the DFT code divides it among the atoms, and another division would give other shares.", "zero_of_the_shifts": "The blank only adds HfO₂ to HfO₂, which should shift nothing, yet its vacuum step lies 0.26 ± 0.05 V from that of the stack with no layer, for an unknown cause. So the zero of these shifts is unsure by about that much, and those from the blank were mostly more negative than the measured ones.", "threshold_shift_of_all_cells_V": {"mean": -0.521, "standard_error": 0.086, "cells": 126, "mean_from_the_stack_with_no_layer": -0.262}, "r2SCAN": {"vacuum_step_hafnia_less_silica_eV": -0.355, "slab_gap_eV": 4.208, "highest_filled_state_shares": {"O": 0.96, "Si": 0.0, "Hf": 0.04, "Mg": 0.0, "Li": 0.0}, "lowest_empty_state_shares": {"O": 0.41, "Si": 0.02, "Hf": 0.56, "Mg": 0.01, "Li": 0.0}, "threshold_shift_V": -1.229, "largest_force_left_eV_per_angstrom": 0.122, "dopants": {"Li": {"effective_coordination_number": 3.18, "oxygen_bond_angstrom": 2.009, "share_of_its_oxygens_on_Si": 0.75, "share_of_its_oxygens_on_Hf": 0.25}, "Mg": {"effective_coordination_number": 3.96, "oxygen_bond_angstrom": 1.992, "share_of_its_oxygens_on_Si": 0.57, "share_of_its_oxygens_on_Hf": 0.48}}, "Si_O_Si_bridges": 42, "oxygens_on_one_Si": 12, "O_O_bonds": 0}, "structure_from_the_learned_potentials": {"cell_angstrom": [10.5, 10.5, 28.0], "elements": "O O Si O O O O Si O O O Si O O O Si O Si Si O O O O O O O Si O Si Si O O O Si O O Si O Si O Si O O O O Si O O Si O Si O O O O Si O O Si O O Si Si O O Si Si O Si Si O O O Hf O Hf O Hf Hf Hf Hf Hf O O O O O Hf O O O O O O O Hf O Hf O Hf O Hf O O Hf O Hf O Hf O O O Hf O O O O Hf O O O O O Hf O Hf Hf O O O Hf O Hf O O O O Hf O Hf O O O O Mg O O Li Mg Mg O O Li O O Mg Mg Mg O", "tags": "011101100111100111110100110110010101000001100110000011000111101100001101111222121222221211121211222122211122121111222122121211211211111122222121111111111111111", "positions_angstrom": [[8.967, 6.445, 8.3], [10.213, 6.059, 14.709], [0.54, 3.083, 13.725], [5.027, 6.767, 9.865], [9.405, 0.626, 8.186], [7.873, 5.457, 12.444], [9.41, 4.926, 10.466], [9.169, 3.607, 6.431], [5.308, 5.463, 5.472], [7.561, 2.953, 15.476], [8.811, 7.776, 13.026], [7.745, 7.031, 12.064], [8.948, 0.709, 10.884], [7.286, 8.563, 8.064], [1.901, 3.538, 7.713], [2.278, 0.831, 12.852], [7.152, 0.324, 9.103], [2.051, 4.336, 9.113], [8.713, 0.027, 9.459], [2.783, 9.496, 9.845], [4.008, 9.13, 7.553], [3.716, 4.632, 9.241], [6.119, 5.39, 7.905], [0.86, 5.498, 8.973], [5.577, 9.257, 10.442], [8.237, 1.05, 13.317], [3.455, 10.267, 8.548], [7.888, 3.026, 11.542], [2.302, 8.672, 11.195], [6.698, 5.622, 6.353], [3.082, 10.198, 5.391], [1.808, 3.756, 10.562], [2.336, 0.606, 7.724], [9.432, 7.462, 14.561], [7.866, 4.524, 6.006], [1.85, 9.767, 12.371], [9.377, 0.523, 6.559], [7.292, 7.122, 5.997], [1.704, 3.716, 6.11], [3.676, 7.601, 5.257], [1.979, 0.696, 6.13], [1.325, 7.467, 11.111], [6.12, 7.382, 12.316], [3.804, 6.419, 7.437], [4.608, 0.813, 9.071], [3.588, 4.103, 14.236], [6.289, 1.075, 11.379], [8.884, 2.026, 6.107], [8.414, 7.812, 8.974], [9.402, 3.874, 8.016], [4.685, 5.792, 8.628], [0.396, 0.261, 5.982], [0.863, 1.689, 12.983], [1.883, 3.949, 13.993], [2.661, 4.949, 5.548], [9.754, 5.168, 8.921], [0.123, 4.007, 5.749], [10.052, 3.963, 12.766], [7.831, 1.436, 11.836], [3.753, 7.996, 11.863], [7.834, 7.313, 10.459], [7.172, 8.71, 6.43], [8.8, 4.291, 11.822], [4.247, 4.303, 12.789], [8.358, 9.813, 6.061], [4.127, 9.036, 5.936], [3.829, 6.07, 5.854], [2.122, 2.226, 5.554], [5.157, 7.852, 11.045], [5.844, 0.292, 10.028], [5.762, 9.239, 5.764], [9.351, 9.02, 9.457], [10.066, 0.942, 16.666], [7.086, 3.483, 17.339], [3.706, 9.813, 19.144], [3.749, 9.473, 21.208], [0.247, 5.591, 22.688], [1.996, 1.636, 22.311], [3.675, 8.253, 16.831], [7.244, 4.229, 21.218], [5.496, 6.07, 18.547], [1.997, 6.888, 22.316], [8.987, 5.639, 20.736], [7.249, 8.036, 22.743], [8.985, 0.388, 20.725], [0.247, 8.034, 22.739], [4.916, 9.999, 16.777], [0.246, 4.225, 21.213], [7.12, 10.014, 18.847], [1.678, 4.261, 17.022], [5.667, 2.218, 17.884], [5.5, 8.358, 20.927], [2.029, 9.627, 16.988], [1.996, 5.638, 20.733], [9.002, 4.623, 17.09], [0.417, 8.428, 17.251], [7.244, 2.784, 22.741], [7.246, 9.474, 21.208], [8.993, 3.112, 20.924], [8.944, 5.848, 18.7], [8.996, 8.358, 20.924], [0.246, 9.474, 21.21], [7.241, 0.342, 22.682], [0.177, 4.424, 19.108], [7.175, 8.648, 16.875], [0.362, 9.654, 19.045], [8.992, 1.638, 22.31], [5.495, 3.112, 20.927], [2.003, 0.45, 18.622], [5.498, 5.64, 20.734], [5.523, 4.762, 17.105], [3.642, 6.996, 18.572], [8.587, 1.312, 15.244], [8.492, 2.243, 18.152], [3.748, 0.339, 22.681], [1.998, 3.109, 20.921], [0.247, 2.782, 22.734], [9.162, 0.376, 18.491], [5.494, 0.389, 20.723], [3.747, 8.033, 22.738], [7.232, 4.593, 19.132], [1.997, 8.359, 20.924], [7.379, 7.1, 18.481], [5.498, 6.888, 22.321], [3.439, 8.257, 14.868], [10.471, 3.084, 17.429], [5.494, 1.634, 22.311], [3.228, 1.59, 17.617], [10.255, 2.957, 15.142], [0.238, 0.341, 22.681], [5.324, 0.425, 18.526], [7.448, 10.46, 16.02], [1.99, 5.667, 18.546], [9.053, 9.024, 17.525], [1.865, 6.973, 16.791], [0.473, 1.747, 18.849], [7.243, 5.592, 22.698], [8.995, 6.889, 22.32], [3.743, 2.781, 22.74], [3.747, 4.225, 21.215], [1.994, 0.386, 20.728], [3.655, 4.477, 19.058], [3.746, 5.591, 22.69], [4.044, 2.977, 15.294], [3.868, 1.058, 15.766], [3.349, 1.479, 11.914], [5.51, 7.449, 16.9], [0.949, 5.704, 11.125], [3.942, 3.438, 17.333], [4.207, 6.946, 13.691], [2.656, 0.506, 14.394], [3.502, 5.589, 14.884], [8.99, 4.589, 15.138], [0.153, 6.933, 18.598], [0.042, 8.591, 15.094], [1.539, 5.555, 15.408], [1.82, 9.238, 14.456], [3.508, 3.271, 11.367], [8.106, 7.52, 15.509]]}, "structure_after_r2SCAN": {"cell_angstrom": [10.5, 10.5, 28.0], "elements": "O O Si O O O O Si O O O Si O O O Si O Si Si O O O O O O O Si O Si Si O O O Si O O Si O Si O Si O O O O Si O O Si O Si O O O O Si O O Si O O Si Si O O Si Si O Si Si O O O Hf O Hf O Hf Hf Hf Hf Hf O O O O O Hf O O O O O O O Hf O Hf O Hf O Hf O O Hf O Hf O Hf O O O Hf O O O O Hf O O O O O Hf O Hf Hf O O O Hf O Hf O O O O Hf O Hf O O O O Mg O O Li Mg Mg O O Li O O Mg Mg Mg O", "tags": "011101100111100111110100110110010101000001100110000011000111101100001101111222121222221211121211222122211122121111222122121211211211111122222121111111111111111", "positions_angstrom": [[8.967, 6.445, 8.3], [10.016, 6.329, 14.494], [0.47, 3.199, 13.628], [4.929, 6.782, 9.862], [9.405, 0.626, 8.186], [7.735, 5.523, 12.371], [9.395, 4.957, 10.468], [9.169, 3.607, 6.431], [5.308, 5.463, 5.472], [7.485, 3.363, 15.084], [8.632, 7.956, 12.814], [7.59, 7.085, 11.966], [8.928, 0.744, 10.882], [7.286, 8.563, 8.064], [1.901, 3.538, 7.713], [2.191, 0.987, 12.587], [7.147, 0.325, 9.103], [2.037, 4.339, 9.105], [8.707, 0.037, 9.466], [2.728, 9.486, 9.786], [4.008, 9.13, 7.553], [3.723, 4.604, 9.216], [6.119, 5.39, 7.905], [0.86, 5.498, 8.973], [5.535, 9.26, 10.385], [8.202, 1.192, 13.302], [3.455, 10.267, 8.548], [7.798, 3.068, 11.395], [2.189, 8.74, 11.151], [6.698, 5.622, 6.353], [3.082, 10.198, 5.391], [1.78, 3.776, 10.549], [2.336, 0.606, 7.724], [9.231, 7.727, 14.349], [7.866, 4.524, 6.006], [1.701, 9.908, 12.23], [9.377, 0.523, 6.559], [7.292, 7.122, 5.997], [1.704, 3.716, 6.11], [3.676, 7.601, 5.257], [1.979, 0.696, 6.13], [1.235, 7.515, 11.088], [5.985, 7.441, 12.278], [3.804, 6.419, 7.437], [4.608, 0.813, 9.071], [3.417, 4.359, 13.993], [6.269, 1.056, 11.384], [8.884, 2.026, 6.107], [8.414, 7.812, 8.974], [9.402, 3.874, 8.016], [4.685, 5.792, 8.628], [0.396, 0.261, 5.982], [0.807, 1.896, 12.741], [1.714, 4.218, 13.768], [2.661, 4.949, 5.548], [9.754, 5.168, 8.921], [0.123, 4.007, 5.749], [9.788, 4.023, 12.86], [7.8, 1.493, 11.805], [3.647, 8.12, 11.829], [7.697, 7.295, 10.368], [7.172, 8.71, 6.43], [8.664, 4.344, 11.772], [4.171, 4.318, 12.601], [8.358, 9.813, 6.061], [4.127, 9.036, 5.936], [3.829, 6.07, 5.854], [2.122, 2.226, 5.554], [5.026, 7.9, 11.005], [5.833, 0.296, 10.023], [5.762, 9.239, 5.764], [9.331, 9.02, 9.493], [9.882, 0.508, 16.39], [6.923, 3.93, 16.915], [3.434, 10.167, 18.814], [3.472, 9.929, 20.896], [-0.029, 6.048, 22.376], [1.72, 2.093, 22.0], [3.442, 8.704, 16.708], [6.968, 4.685, 20.906], [5.191, 6.374, 18.249], [1.721, 7.345, 22.004], [8.711, 6.096, 20.425], [6.973, 8.493, 22.431], [8.708, 0.845, 20.413], [-0.03, 8.491, 22.427], [4.777, 10.351, 16.545], [-0.03, 4.682, 20.902], [6.851, 10.408, 18.641], [1.498, 4.774, 16.738], [5.637, 2.594, 17.596], [5.223, 8.815, 20.616], [1.817, 10.087, 16.66], [1.719, 6.094, 20.421], [8.762, 5.13, 16.804], [0.101, 8.949, 16.902], [6.968, 3.24, 22.429], [6.97, 9.931, 20.897], [8.717, 3.569, 20.613], [8.652, 6.425, 18.401], [8.719, 8.815, 20.613], [-0.031, 9.93, 20.898], [6.965, 0.798, 22.371], [-0.075, 4.922, 18.825], [6.87, 8.959, 16.666], [0.097, 10.098, 18.766], [8.716, 2.094, 21.999], [5.218, 3.568, 20.615], [1.748, 0.865, 18.305], [5.222, 6.097, 20.423], [5.31, 5.111, 16.741], [3.404, 7.414, 18.354], [8.492, 1.605, 15.219], [8.46, 2.486, 17.346], [3.472, 0.795, 22.37], [1.722, 3.566, 20.61], [-0.03, 3.238, 22.422], [8.835, 0.624, 18.154], [5.217, 0.846, 20.411], [3.471, 8.49, 22.427], [7.032, 4.953, 18.79], [1.72, 8.816, 20.612], [6.946, 7.482, 18.309], [5.222, 7.344, 22.009], [3.266, 8.636, 14.73], [10.301, 3.71, 17.207], [5.218, 2.091, 22.0], [3.181, 1.947, 17.466], [10.313, 2.966, 15.115], [-0.038, 0.798, 22.369], [5.065, 0.875, 18.266], [7.272, 10.815, 15.99], [1.729, 6.189, 18.255], [8.69, 9.078, 17.531], [1.638, 7.467, 16.525], [0.28, 2.206, 18.364], [6.967, 6.048, 22.387], [8.719, 7.346, 22.009], [3.467, 3.238, 22.429], [3.47, 4.682, 20.904], [1.717, 0.843, 20.417], [3.444, 4.908, 18.745], [3.47, 6.048, 22.378], [3.821, 3.29, 15.129], [3.746, 1.381, 15.531], [3.273, 1.474, 11.571], [5.218, 7.748, 16.562], [0.97, 5.733, 11.154], [3.756, 3.818, 17.079], [4.223, 7.359, 13.729], [2.594, 0.796, 14.136], [3.333, 5.887, 14.539], [8.78, 4.858, 14.729], [-0.059, 7.375, 18.294], [-0.158, 8.862, 14.786], [1.407, 6.019, 15.105], [1.651, 9.591, 14.341], [3.558, 3.287, 11.17], [7.898, 7.868, 15.288]]}, "run_times": ["melt and quench of 2 cells with the learned potential PET-MAD, 64 runs (159 atoms): 2,486 to 4,878 s each on 4 vCPUs (AMD EPYC, Intel Xeon).", "r²SCAN relaxation, 127 runs (159 atoms): 87 to 1,360 s each on 16 vCPUs (AMD EPYC, Intel Xeon).", "HSE06 single point, 4 runs (159 atoms): 569 to 758 s each on 16 vCPUs (Intel Xeon)."]}